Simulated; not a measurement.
{"formula": "Zr2VMn3", "space_group": "P6_3/mmc", "property": "optical response and colour of a metal", "method": {"name": "r²SCAN", "program": "dft", "known_error": "In our tests on 21 metals, its reflectance near 633 nm missed the measured one by 4 percentage points in the median, but by 19 to 28 in copper, TiN and AuAl₂, and in an earlier test by 38 in VN."}, "notes": ["The spectrum is that of independent particles, without local fields or spin–orbit coupling. The free electrons' damping isn't calculated, but taken as 0.1 eV. The transitions between bands are smeared by 0.1 eV, and their lifetimes, which would smooth peaks and dips, are left out.", "A reflectance is a flat surface's at normal incidence, and the colour is that of its mirror reflection in daylight. They and ε are means over polarisations. The film is free-standing and has that mean ε, and the sunlight is AM1.5G. The sphere is far smaller than the wavelength, and a value for a range is a mean over photon energy.", "These are the figures of the magnetic order that is given, and can change much with that order. The plasma energy and colour can be far off if the moments are false.", "The lowest plasmon is taken as the first energy at which ε₁ rises through zero with an ε₂ under 2, or under 5 if that zero is sharp. The strongest peak of energy loss can lie far higher. Over 8 eV ε₁ often grazes zero, so the plasmon can be many eV wide, and another zero could have counted. Its energy hasn't been tested against measurement.", "The remaining notes are on the crystal's structure and ground state.", "r²SCAN can give a metal moments that are too large, or that the real one lacks, and can choose the wrong order."], "caution": "The crystal's structure or ground state is in some doubt; see the notes after the results.", "values": {"unscreened_plasma_energy_of_free_electrons_eV": 2.73, "least_unscreened_plasma_energy_over_polarisations_eV": 2.59, "polarisation_of_plasmon_and_onset": "along c", "lowest_plasmon_eV": 9.37, "interband_onset_eV": null, "reflectance_percent": {"450 nm": 52, "550 nm": 55, "633 nm": 57, "650 nm": 57}, "permittivity_at_633_nm": {"ε1": 0.06, "ε2": 25}, "interband_ε2": {"0.5 eV": 80, "0.75 eV": 41, "1 eV": 32, "1.25 eV": 31, "1.5 eV": 26, "2 eV": 24, "3 eV": 16, "5 eV": 9.6}, "colour_CIELAB": {"L*": 79, "a*": 1, "b*": 3, "C*": 3}, "sunlight_absorbed_by_an_opaque_piece_percent": 43, "daylight_through_a_10_nm_film_percent": 21, "width_of_hyperbolic_range_eV": 0.0, "absorption_of_a_small_sphere_in_water_um2_per_um3": {"400 to 700 nm": 13, "700 to 1350 nm": 4.7}, "mean_interband_ε2_from_800_to_2500_nm": 38}, "structure": {"cell": {"a": 5.338, "c": 8.052}, "sites": [["Zr", "4f", "1/3", "2/3", 0.0617], ["V", "2a", 0, 0, 0], ["Mn", "6h", 0.8306, 0.6612, 0.25]], "relaxed_in": "r²SCAN", "starting_structure": "a guess, made by putting other elements into another crystal's structure, and relaxing or resizing it with learned potentials"}, "ground_state": {"method": "r²SCAN", "program": "dft", "energy_above_hull_meV_per_atom": 5, "magnetic_order": "ferrimagnetic", "kind_of_order_is_decided_in_this_method": false}, "notes_on_the_results": {"notes": ["The free electrons' plasma energy is 2.73 eV (2.6 across c and 3.0 along c). The plasmon is given for light polarised along c, where the crystal conducts best. That polarisation's ε₁ first rises through zero at 0.87 eV, but with an ε₂ of 32 that is too damped to count as a plasmon. The lowest zero that is sharp, or has little loss, is the plasmon at 9.37 eV.", "For light polarised along c, the ε₂ of the transitions between bands is already over 1 at 0.3 eV, the lowest energy that is looked at, so no onset is given. A clear window, in which it stays under 1 just above the plasmon, is looked for only where the plasmon lies under 5 eV.", "At 633 nm, by axis, ε is −1.8 + 26i across c and 3.8 + 23i along c. Depending on the polarisation, it reflects 59% across c and 54% along c, a contrast of 5 points.", "The absorption of a small sphere of it in water has no strong, clear peak between 0.5 and 5 eV, but rises to 55 μm² per μm³ by 5 eV. The sphere's plasmon needs ε₁ near −3.5 and a small ε₂.", "From 1.87 eV to 3.30 eV, ε₁ is negative for one polarisation and positive for another. But to count as hyperbolic it has to be larger in size than ε₂ in both, and no such range is 0.05 eV wide. Within that stretch it comes nearest at 2.64 eV, where ε is −3.1 + 16i across c and 5.3 + 19i along c.", "The remaining notes are on the crystal's structure and ground state.", "The magnetic order is undecided, since the lowest states are too close to rank with confidence."]}, "run_times": {"this_property": ["r²SCAN single point with independent-particle optics (12 atoms, 600 k-points, 208 bands, k·p interpolation between the k-points, spin-polarised): 86 s on 16 vCPUs (AMD EPYC)."]}}